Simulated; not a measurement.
{"formula": "La2RhPt3Zn4", "space_group": "P-4m2", "property": "orbital make-up of the electronic states", "method": {"name": "r²SCAN, with Löwdin's projections of the states", "program": "our DFT code", "known_error": "In our tests on 61 crystals, our DFT code and VASP agreed within 0.05 eV on a centre and 1 point on a share nine times in ten, but another choice of orbitals often changes a share by 10 to 60% of itself, and typically moves a centre by 0.1 eV, or by 0.3 for an early metal's d and 0.7 for a metal's p."}, "notes": ["Our DFT code projects the states on free atoms' orbitals, made orthogonal by Löwdin's method, and our own script averages over energy, so counts and shares are approximate.", "A shell's centre is the mean energy of the middle 80% of its filled states, over all its element's atoms, and its marks are the means around their 10% and 90% points. Its count includes its share of the bonds, so a formally empty shell has one too.", "In our tests against measurement (in arXiv:1505.05245 and arXiv:2007.11150), r²SCAN put the d states of Zn and Cd 1.6 to 3.2 eV too high.", "Energies are from the Fermi level, and states are counted down to −12 eV, or −17 for La 5d and Zn 3d. A shell may have gaps between its marks, so its centre is a mean and needn't be a level. Weight in a distant band can pull a mark far out, and the centre too.", "Densities of states are of both spins, and are converged to about 5%, except beside narrow peaks and in dips. Those at the Fermi level are averaged over about 0.1 eV, so beside a steep edge they take in its tail.", "The d shell of La is wide enough to take in part of the neighbours' states, so its weight in the filled states and at the Fermi level can be too high.", "The f shell of La is empty in the free atom, so its count is mixed in from other states, and its weight in the filled states and at the Fermi level depends much on the projection.", "These states are calculated without spin–orbit coupling, which would split Pt 5d."], "caution": "Some of these results are doubtful; see the notes after them.", "structure": {"cell": {"a": 4.291, "c": 10.372}, "sites": [["La", "2g", 0, 0.5, 0.2364], ["Rh", "1a", 0, 0, 0], ["Pt", "1b", 0.5, 0.5, 0], ["Pt", "2g", 0, 0.5, 0.6346], ["Zn", "1c", 0.5, 0.5, 0.5], ["Zn", "1d", 0, 0, 0.5], ["Zn", "2g", 0, 0.5, 0.875]], "relaxed_in": "r²SCAN", "starting_structure": "a calculated one from the Alexandria database"}, "values": {"filled_shells": {"La 5d": {"electrons_per_atom": 2.2, "centre_eV": -2.93, "lower_mark_eV": -6.3, "upper_mark_eV": -0.4}, "La 4f": {"electrons_per_atom": 0.2, "centre_eV": -2.17, "lower_mark_eV": -4.9, "upper_mark_eV": -0.3}, "Rh 4d": {"electrons_per_atom": 8.6, "centre_eV": -2.12, "lower_mark_eV": -4.4, "upper_mark_eV": -1.1}, "Pt 5d": {"electrons_per_atom": 9.2, "centre_eV": -3.35, "lower_mark_eV": -5.2, "upper_mark_eV": -2.1}, "Zn 3d": {"electrons_per_atom": 10.0, "centre_eV": -7.31, "lower_mark_eV": -7.6, "upper_mark_eV": -6.7}}, "states_at_the_fermi_level_per_eV_per_atom": 0.48, "mean_states_per_eV_per_atom_in_ranges_from_the_fermi_level": {"−1.5 to 0 eV": 0.46, "−0.3 to 0 eV": 0.46, "0 to 0.3 eV": 0.48, "0 to 1.5 eV": 0.62}, "shares_at_the_fermi_level_percent": {"La 5d": 33, "Pt 5d": 11, "Rh 4d": 8, "La 4f": 4, "Zn 3d": 1, "the rest": 44}, "states_at_the_fermi_level_per_eV_per_atom_of_its_element": {"La 5d": 0.8, "La 4f": 0.091, "Rh 4d": 0.37, "Pt 5d": 0.17, "Zn 3d": 0.009}}, "ground_state": {"method": "r²SCAN", "program": "our DFT code", "energy_above_hull_meV_per_atom": 20, "magnetic_order": "none"}, "notes_on_the_results": {"notes": ["Within 1.5 eV of the Fermi level the density of states, per eV and atom and averaged over about 0.1 eV, is highest (0.93) at +0.95 eV. Within 1.5 eV of the Fermi level it is lowest (0.26) at −0.55 eV.", "The rest of the states lies in shells that aren't named, such as most elements' outer s, or in no orbital, as between the atoms. At the Fermi level it is so large that the named shells are a poor description. Most metals' empty p shells aren't projected on, so their neighbours' counts and shares take in part of that weight."]}, "run_times": {"this_property": ["Our DFT code, r²SCAN single point with density of states (10 atoms, 256 k-points, 1,575-point k-mesh for the density of states): 33 s on 16 vCPUs (AMD EPYC)."]}}